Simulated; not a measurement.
{"formula": "CuV2O6", "space_group": "P-1", "property": "a calculation that gave no result", "of": {"calculation": "a search for hops corrected by DFT", "settings": {"ion": "Cu", "by": "interstitial", "directions": 3}}, "method": {"name": "a search for hops corrected by DFT, for the crystal as relaxed in r²SCAN", "program": "UPET 0.3.1, and the DFT code"}, "notes": ["The remaining notes are on the crystal's structure and ground state.", "r²SCAN can choose the wrong magnetic order, or give one to a crystal that really has none."], "caution": "The crystal's structure or ground state is in some doubt; see the notes after the results.", "structure": {"cell": {"a": 3.592, "b": 4.904, "c": 6.68, "alpha": 77.59, "beta": 86.51, "gamma": 73.87}, "sites": [["Cu", "1a", 0, 0, 0], ["V", "2i", 0.2122, 0.5481, 0.681], ["O", "2i", 0.0808, 0.8652, 0.752], ["O", "2i", 0.2856, 0.2826, 0.8877], ["O", "2i", 0.2734, 0.4686, 0.3986]], "relaxed_in": "r²SCAN", "starting_structure": "a calculated one from the Materials Project"}, "ground_state": {"method": "r²SCAN", "program": "dft", "energy_above_hull_meV_per_atom": 0, "magnetic_order": "ferromagnetic", "kind_of_order_is_decided_in_this_method": false}, "notes_on_the_results": {"notes": ["No barrier is given for interstitial Cu in all three directions, since one candidate hop's saddle wasn't reached or wasn't sought, and the learned potential's rough energy halfway along it leaves open that this hop gives a lower path. The search ran in the learned potential PET-OMat, in a supercell of 54 atoms that repeats every 8.6 Å, with the crystal's lattice held. The interstitial is made by adding Cu²⁺, against a uniform background charge. As the potential relaxes it in this supercell, without DFT, the interstitial can rest in several forms. Form A is at (0.50, 0.00, 0.50), with 4 O at 1.97 to 2.28 Å, 2 more O at 2.53 Å and 6 V at 2.85 to 3.25 Å. Form B, which is 0.14 eV higher, is at (0.44, 0.06, 0.20), with 4 O at 1.94 to 2.14 Å, 1 more O at 2.52 Å and 3 V at 2.83 to 2.97 Å. Form C, which is 0.35 eV higher, is at (0.50, 0.50, 0.00), with 2 O at 1.83 Å and 2 V at 2.53 Å. In r²SCAN, form B is the lowest, and form A is 0.18 eV higher. Energies are counted from the interstitial's lowest form, and the potential's values, in the same supercell, are in brackets. Those, and the lengths of the hops, come from structures that the potential relaxed and DFT didn't. The interstitial's hop calculated in r²SCAN is one from form B to form C, of 2.33 Å, with its saddle at 1.36 eV (0.57). The potential's own energies, on structures that it relaxed and DFT didn't, give 0.57 eV in this supercell. Taken as they stand, DFT's give a path in all three directions at 1.36 eV. That figure fails a check, so it may be far off, and doesn't count as a value. The path also needs 3 other kinds of hop, with lower saddles, which only the potential calculated. For such a defect a potential can be much farther from DFT than for a simple ion in a salt. In the supercell the potential has 0.28 eV for the saddle that limits its own easiest path, and on the same structures, with no atom moved, a second potential, MACE-MPA-0, has 0.17 eV.", "The remaining notes are on the crystal's structure and ground state.", "The magnetic order is undecided, since the lowest states are too close to rank with confidence.", "The gap depends on the order: in r²SCAN and on the same k-points, another state, with opposed spins and no net moment, has a gap that is 0.07 eV wider.", "Without a U, the gap in r²SCAN of a compound with moments on an open d shell can be several times too narrow."]}, "run_times": {"this_calculation": ["The learned potential PET-OMat, relaxations and nudged elastic bands for an interstitial's hops (55 atoms, at least 10 paths, minima and saddles relaxed again with 325 atoms): 7.1 min on 16 vCPUs (Intel Xeon).", "The learned potential PET-OMat, finite-difference Hessian to precondition DFT's steps, 3 runs (55 atoms): 28 to 39 s each on 4 vCPUs (AMD EPYC), summing to 1.7 min.", "r²SCAN single point, 18 runs (55 atoms, 1 k-point, spin-polarised, charged cell): 18 to 27 s each on 4 vCPUs (AMD EPYC), summing to 6.6 min.", "Together these used 2.4 vCPU-hours."]}}